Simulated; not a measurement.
{"formula": "Dy2Ni2In", "space_group": "Cmmm", "property": "optical response and colour of a metal", "method": {"name": "r²SCAN", "program": "our DFT code", "known_error": "In our tests on 21 metals, its reflectance near 633 nm missed the measured one by 4 percentage points in the median, but by 19 to 28 in copper, TiN and AuAl₂, and in an earlier test by 38 in VN."}, "notes": ["The spectrum is that of independent particles, without local fields or spin–orbit coupling. The free electrons' damping isn't calculated, but taken as 0.1 eV. The transitions between bands are smeared by 0.1 eV, and their lifetimes, which would smooth peaks and dips, are left out.", "A reflectance is a flat surface's at normal incidence, and the colour is that of its mirror reflection in daylight. They and ε are means over polarisations. The film is free-standing and has that mean ε, and the sunlight is AM1.5G. The sphere is far smaller than the wavelength, and a value for a range is a mean over photon energy.", "The 4f electrons of Dy are held in the core, so every transition from or to them is missing.", "The lowest plasmon is taken as the first energy at which ε₁ rises through zero with an ε₂ under 2, or under 5 if that zero is sharp. The strongest peak of energy loss can lie far higher. Over 8 eV ε₁ often grazes zero, so the plasmon can be many eV wide, and another zero could have counted. Its energy hasn't been tested against measurement.", "The remaining notes are on the crystal's structure and ground state.", "Dy is calculated as trivalent, with its 4f electrons held in the core, so their moment and levels are left out. Its PAW file is pslibrary's, regenerated with an added f projector that was set by agreement with VASP."], "caution": "The crystal's structure or ground state is in some doubt; see the notes after the results.", "values": {"unscreened_plasma_energy_of_free_electrons_eV": 4.43, "least_unscreened_plasma_energy_over_polarisations_eV": 2.75, "polarisation_of_plasmon_and_onset": "along a", "lowest_plasmon_eV": 12.69, "interband_onset_eV": null, "reflectance_percent": {"450 nm": 49, "550 nm": 52, "633 nm": 58, "650 nm": 59}, "permittivity_at_633_nm": {"ε1": -6.1, "ε2": 16}, "interband_ε2": {"0.5 eV": 64, "0.75 eV": 47, "1 eV": 28, "1.25 eV": 23, "1.5 eV": 23, "2 eV": 15, "3 eV": 12, "5 eV": 7.1}, "plasmonic_quality_−ε1/ε2_at_633_nm": 0.38, "colour_CIELAB": {"L*": 78, "a*": 3, "b*": 4, "C*": 5}, "sunlight_absorbed_by_an_opaque_piece_percent": 40, "daylight_through_a_10_nm_film_percent": 30, "width_of_hyperbolic_range_eV": 0.0, "absorption_of_a_small_sphere_in_water_um2_per_um3": {"400 to 700 nm": 19, "700 to 1350 nm": 5.8}, "mean_interband_ε2_from_800_to_2500_nm": 35}, "structure": {"cell": {"a": 3.876, "b": 14.185, "c": 3.644}, "sites": [["Dy", "4i", 0, 0.1383, 0], ["Ni", "4j", 0, 0.3001, 0.5], ["In", "2c", 0.5, 0, 0.5]], "relaxed_in": "r²SCAN", "starting_structure": "a calculated one from the Materials Project"}, "ground_state": {"method": "r²SCAN", "program": "our DFT code", "energy_above_hull_meV_per_atom": 0, "magnetic_order_without_4f_moments": "none"}, "notes_on_the_results": {"notes": ["The free electrons' plasma energy is 4.43 eV (5.3 along a, 2.8 along b and 4.8 along c). The plasmon is given for light polarised along a, where the crystal conducts best. With the transitions between bands, the lowest plasmon lies at 12.69 eV, where that polarisation's ε₁ rises through zero and ε₂, with the free electrons' part, is 0.76.", "For light polarised along a, the ε₂ of the transitions between bands is already over 1 at 0.3 eV, the lowest energy that is looked at, so no onset is given. A clear window, in which it stays under 1 just above the plasmon, is looked for only where the plasmon lies under 5 eV.", "At 633 nm, by axis, ε is −4.6 + 16i along a, −0.86 + 15i along b and −13 + 18i along c. Depending on the polarisation, it reflects 56% along a, 50% along b and 69% along c, a contrast of 18 points by the unrounded values.", "The absorption of a small sphere of it in water has no strong, clear peak between 0.5 and 5 eV, but rises to 77 μm² per μm³ by 5 eV. The sphere's plasmon needs ε₁ near −3.5 and a small ε₂.", "From 2.09 eV to 2.70 eV, ε₁ is negative for one polarisation and positive for another, and that is the widest of several such stretches. But to count as hyperbolic it has to be larger in size than ε₂ in both, and no such range is 0.05 eV wide. Within that stretch it comes nearest at 2.56 eV, where ε is −2.6 + 16i along a, 1.1 + 13i along b and −3.5 + 11i along c.", "The remaining notes are on the crystal's structure and ground state.", "Learned potentials relaxed some other structures of this formula and put them higher, and DFT didn't calculate them, so one may still be lower."]}, "run_times": {"this_property": ["Our DFT code, r²SCAN single point with independent-particle optics (5 atoms, 540 k-points, 50 empty bands): 5.3 min on 4 vCPUs (AMD EPYC)."]}}